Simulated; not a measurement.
{"formula": "Hf6RhTe2", "space_group": "P-62m", "property": "relaxed structure and formation energy", "method": {"name": "r²SCAN", "program": "dft", "known_error": "On compounds other than oxides and halides in our tests, it missed measured formation enthalpies by 0.06 eV per atom and volumes by 1.6% on average. Its competing phases and elements may have used any of our builds. Put on one zero, their energies agreed within 0.13 meV per atom in nine of ten, but about one magnetic run in fifty ended in another state."}, "notes": ["A learned potential took the relaxation's first steps, and DFT finished it. No distortion of lower symmetry was looked for, except any that an order of spins or orbitals brings, so the crystal may be unstable against one.", "The values with spin–orbit coupling rest on a further run, with no atom moved. All the others leave it out.", "The hull is built from a list of measured and predicted phases of these elements, in the same method. Most of those were relaxed by a learned potential and then loosely by DFT, which in a few left the potential's cell as it was.", "In our tests the cohesive energies of 22 transition metals missed by 0.4 eV per atom on average, and a compound carries its elements' errors in proportion.", "The states at the Fermi level are averaged over about 0.1 eV.", "A label such as Hf1 counts that element's sites, in the structure's order.", "The formation energy is relative to hcp Hf, fcc Rh and trigonal Te.", "Our list of phases has no other structure of this formula, so none was compared."], "structure": {"cell": {"a": 7.757, "c": 3.609}, "sites": [["Hf", "3f", 0.4041, 0, 0], ["Hf", "3g", 0.7528, 0, 0.5], ["Rh", "1a", 0, 0, 0], ["Te", "2d", "1/3", "2/3", 0.5]], "relaxed_in": "r²SCAN", "before_relaxation": {"source": "a calculated one from the Alexandria database", "space_group": "P-62m", "cell": {"a": 7.798, "c": 3.607}, "sites": [["Hf", "3f", 0.4036, 0, 0], ["Hf", "3g", 0.7515, 0, 0.5], ["Rh", "1a", 0, 0, 0], ["Te", "2d", "1/3", "2/3", 0.5]]}}, "values": {"formation_energy_eV_per_atom": -0.577, "energy_above_hull_meV_per_atom": 24, "cohesive_energy_eV_per_atom": 5.93, "band_gap_eV": 0.0, "states_at_fermi_level_per_eV_per_atom": 0.5, "unenhanced_sommerfeld_coefficient_mJ_per_K2_per_mol_of_atoms": 1.17, "density_g_per_cm3": 12.62, "volume_Å3_per_atom": 20.89, "magnetic_order": "none", "formation_energy_with_spin_orbit_eV_per_atom": -0.574, "band_gap_with_spin_orbit_eV": 0.0, "states_at_fermi_level_with_spin_orbit_per_eV_per_atom": 0.52, "dimensions_of_bonding": 3, "is_polar": false, "nearest_neighbours_Å": {"Hf–Rh": 2.63, "Hf–Te": 2.97}, "neighbours": {"Hf1": "4 Te at 2.97 Å, 1 Rh at 3.13 Å and 8 Hf (2 at 3.25, 4 at 3.28 and 2 at 3.61 Å)", "Hf2": "2 Rh at 2.63 Å (87° apart), 2 Te at 2.98 Å and 10 Hf at 3.25 to 3.61 Å", "Rh": "9 Hf (6 at 2.63 and 3 at 3.13 Å)", "Te": "9 Hf (6 at 2.97 and 3 at 2.98 Å)"}, "shortest_distances_of_other_pairs_Å": {"Rh–Rh": 3.61}, "lowest_mixture_of_other_formulas": [{"formula": "Hf3Te2", "space_group": "I4/mmm", "share_of_atoms": 0.556, "formation_energy_eV_per_atom": -0.698, "structure_is_from": "the Materials Project"}, {"formula": "Hf2Rh", "space_group": "Fd-3m", "share_of_atoms": 0.333, "formation_energy_eV_per_atom": -0.639, "structure_is_from": "the Materials Project"}, {"formula": "Hf", "share_of_atoms": 0.111}], "energy_above_that_mixture_meV_per_atom": 24}, "notes_on_the_results": {"notes": ["Through its 4 Te, Hf1 shares edges with 8 Hf, and corners with 16 Hf (Hf–Te–Hf 67 to 143°). Through its 2 Te, Hf2 shares edges with 2 Hf, and corners with 12 Hf (Hf–Te–Hf 67 to 143°). That count leaves out Rh.", "No lower state came from starting with parallel spins."]}, "run_times": {"relaxation_and_ground_state": ["The learned potential PET-MAD, first guess at the structure, which DFT may not use (9 atoms): 10 s on 4 vCPUs (AMD EPYC).", "r²SCAN single point, 5 runs (9 atoms): from 16 s (63 k-points, spin-polarised) to 42 s (686 k-points) on 4 vCPUs, summing to 2.2 min.", "r²SCAN relaxation (9 atoms, 250 k-points, 5 steps): 38 s on 4 vCPUs (Intel Xeon).", "r²SCAN single point with band energies (9 atoms, 275 k-points, bands at 132 k-points): 11 s on 16 vCPUs (AMD EPYC).", "r²SCAN single point with density of states (9 atoms, 128 k-points, 1,024-point k-mesh for the density of states): 40 s on 4 vCPUs (Intel Xeon).", "r²SCAN+SOC single point with density of states (9 atoms, 128 k-points, 1,024-point k-mesh for the density of states): 35 s on 16 vCPUs (AMD EPYC).", "Together these used 27 vCPU-minutes."]}}